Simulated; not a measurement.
{"formula": "Na2TlAg3Cl6", "space_group": "C2/m", "property": "orbital make-up of the electronic states", "method": {"name": "r²SCAN+rVV10, with Löwdin's projections of the states", "program": "our DFT code", "known_error": "In our tests on 61 crystals, our DFT code and VASP agreed within 0.05 eV on a centre and 1 point on a share nine times in ten, but another choice of orbitals often changes a share by 10 to 60% of itself, and typically moves a centre by 0.1 eV, or by 0.3 for an early metal's d and 0.7 for a metal's p."}, "notes": ["Our DFT code projects the states on free atoms' orbitals, made orthogonal by Löwdin's method, and our own script averages over energy, so counts and shares are approximate.", "A shell's centre is the mean energy of the middle 80% of its filled states, over all its element's atoms, and its marks are the means around their 10% and 90% points. Its count includes its share of the bonds, so a formally empty shell has one too.", "Energies are from the valence-band top, and states are counted down to −12 eV, or −17 for Tl 6s, Tl 6p and Cl 3p. A shell may have gaps between its marks, so its centre is a mean and needn't be a level. Weight in a distant band can pull a mark far out, and the centre too.", "The shares of the highest filled and the lowest empty state are means over any states that are degenerate with them. Those within 0.3 eV can differ, since a flatter band nearby can outweigh that state.", "These states are calculated without spin–orbit coupling, which would split Tl 6p.", "The remaining notes are on the crystal's structure and ground state.", "r²SCAN+rVV10 puts Cu's and Ag's filled d levels too high, so such a compound's gap is typically 1 to 2 eV too narrow, and can close."], "caution": "Some of these results are doubtful; see the notes after them.", "values": {"filled_shells": {"Tl 6s": {"electrons_per_atom": 1.9, "centre_eV": -3.99, "lower_mark_eV": -6.1, "upper_mark_eV": -0.7}, "Tl 6p": {"electrons_per_atom": 0.9, "centre_eV": null, "lower_mark_eV": null, "upper_mark_eV": -1.2}, "Ag 4d": {"electrons_per_atom": 9.9, "centre_eV": -2.31, "lower_mark_eV": -3.9, "upper_mark_eV": -1.0}, "Cl 3p": {"electrons_per_atom": 5.6, "centre_eV": -3.25, "lower_mark_eV": -4.6, "upper_mark_eV": -1.2}}, "shares_within_0.3_eV_of_the_valence_band_top_percent": {"Cl 3p": 49, "Ag 4d": 32, "Tl 6s": 17, "Tl 6p": 1, "the rest": 2}, "shares_within_0.3_eV_of_the_conduction_band_bottom_percent": {"Tl 6p": 33, "Cl 3p": 13, "Tl 6s": 1, "Ag 4d": 1, "the rest": 53}, "shares_of_the_highest_filled_state_percent": {"Cl 3p": 51, "Ag 4d": 30, "Tl 6s": 18, "the rest": 1}, "shares_of_the_lowest_empty_state_percent": {"Tl 6p": 23, "Cl 3p": 12, "Tl 6s": 2, "Ag 4d": 1, "the rest": 63}}, "structure": {"cell": {"a": 17.184, "b": 4.016, "c": 8.124, "beta": 101.51}, "sites": [["Na", "4i", 0.3303, 0, 0.6593], ["Tl", "2a", 0, 0, 0], ["Ag", "2c", 0, 0, 0.5], ["Ag", "4i", 0.3378, 0, 0.169], ["Cl", "4i", 0.1663, 0, 0.5824], ["Cl", "4i", 0.1802, 0, 0.0954], ["Cl", "4i", 0.4974, 0, 0.2802]], "relaxed_in": "r²SCAN+rVV10", "starting_structure": "a calculated one from the Alexandria database"}, "ground_state": {"method": "r²SCAN+rVV10", "program": "our DFT code", "energy_above_hull_meV_per_atom": 41, "magnetic_order": "none"}, "notes_on_the_results": {"notes": ["Part of Tl 6p lies far down, among the s bands, which pull its lower mark down to −15.6 eV, and can pull its centre too, which comes out at −6.14 eV, so neither is given as a value.", "The rest of the states lies in shells that aren't named, such as most elements' outer s, or in no orbital, as between the atoms. At the conduction-band bottom it is so large that the named shells are a poor description. Most metals' empty p shells aren't projected on, so their neighbours' counts and shares take in part of that weight."]}, "run_times": {"this_property": ["Our DFT code, r²SCAN+rVV10 single point with density of states (12 atoms, 196 k-points, 1,372-point k-mesh for the density of states): 67 s on 16 vCPUs (Intel Xeon)."]}}